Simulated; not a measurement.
{"series": "Conductors on both sides of 4 atomic planes of W(110)", "what_changes": "the conductor, and with it the match of the lattices", "about": "These values are gathered from the members' own records, and the series may have further members that aren't given here. A pair of members is compared in the methods that have both. The methods disagree on it if two put it in opposite orders, each by more than any stated margin, and it's otherwise too close to tell if one is within that margin. Signs are counted likewise. A percentage is null where the mean size is within the margin. Agreement between methods doesn't show that they're right.", "quantities": [{"quantity": "the specific resistance at 300 K, in fΩ m²", "methods_and_checks": [{"for": ["Cu(111)", "Al-terminated CuAl2(110)", "Al3Sc(111)", "C54 TiSi2(001)", "Ir(111)", "Mo(110)", "MoSi2(110)", "NiAl(110)", "Rh(111)", "RuAl(110)", "Si-terminated CoSi2(111)"], "about": "Landauer transmission at zero bias between perfect leads, by plane-wave DFT, with every method on one structure. The value is 1/G − (1/G₁ + 1/G₂)/2, where G₁ and G₂ are the ballistic conductances of the two leads alone. This method missed its lab check. On sharp joins of 27 pairs of elemental metals, the main method differed from the resistances measured in cold, mostly sputtered multilayers by a factor of 1.8 on average, with 16 too high, and several off by over threefold. A magnet counted by a quarter of the sum of its two spins' resistances. Without the 4 pairs that mix most in those samples the mean factor was 1.6. Where two pairs' measurements differ by over 75%, it ordered them rightly 83% of the time. Through a layer of h-BN it was many orders of magnitude under the one measurement, whose transferred sheet may not have been in clean contact. We found no usable measurement for a conducting liner, a residue or a compound's join."}, {"for": ["Co(0001)"], "about": "Landauer transmission at zero bias between perfect leads, by plane-wave DFT, with every method on one structure. The value is 1/G − (1/G₁ + 1/G₂)/2, where G₁ and G₂ are the ballistic conductances of the two leads alone. In a magnet each spin's resistance is found alone, and the two are combined in parallel. This method missed its lab check. On sharp joins of 27 pairs of elemental metals, the main method differed from the resistances measured in cold, mostly sputtered multilayers by a factor of 1.8 on average, with 16 too high, and several off by over threefold. A magnet counted by a quarter of the sum of its two spins' resistances. Without the 4 pairs that mix most in those samples the mean factor was 1.6. Where two pairs' measurements differ by over 75%, it ordered them rightly 83% of the time. Through a layer of h-BN it was many orders of magnitude under the one measurement, whose transferred sheet may not have been in clean contact. We found no usable measurement for a conducting liner, a residue or a compound's join."}], "members": [{"member": "Cu(111)", "note": "9:7:9 cells of Cu:W:Cu, with their closest rows 7° apart and strains of up to 1.7%. Other forms, in r²SCAN: 2.42 (0.02 J/m² higher).", "r²SCAN": 2.45, "PBEsol": 2.19, "LAK": 2.83}, {"member": "Al-terminated CuAl2(110)", "note": "4:11:4 cells of CuAl2:W:CuAl2, with their closest rows 14° apart and strains of up to 3.0%. The given form has 12 atoms added to each lead's perfect face. That takes diffusion, so a real interface needn't reach it. In r²SCAN, PBEsol and LAK: a crystal's potential in the slab strays from its bulk's by over 0.15 eV somewhere, so the slab may be too short. Other forms, in r²SCAN: 4.44 (0.02 J/m² higher).", "r²SCAN": 4.39, "PBEsol": 3.87, "LAK": 4.74}, {"member": "Al3Sc(111)", "note": "3:12:3 cells of Al3Sc:W:Al3Sc, with their closest rows 0° apart and strains of up to 2.6%. Other forms, in r²SCAN: 4.54 (0.01 J/m² higher).", "r²SCAN": 4.24, "PBEsol": 3.84, "LAK": 4.79}, {"member": "C54 TiSi2(001)", "note": "4:11:4 cells of TiSi2:W:TiSi2, with their closest rows 13° apart and strains of up to 2.2%.", "r²SCAN": 2.91, "PBEsol": 2.86, "LAK": 2.96}, {"member": "Co(0001)"}, {"member": "Ir(111)", "note": "15:14:15 cells of Ir:W:Ir, with their closest rows 11° apart and strains of up to 1.8%. Other forms, in r²SCAN: 2.06 (0.02 J/m² higher).", "r²SCAN": 2.1, "PBEsol": 1.95, "LAK": 2.24, "PBEsol+SOC": 2.28}, {"member": "Mo(110)", "note": "4:4:4 cells of Mo:W:Mo, with their closest rows 0° apart and strains of up to 0.4%.", "r²SCAN": 0.382, "PBEsol": 0.306, "LAK": 0.491}, {"member": "MoSi2(110)", "note": "4:10:4 cells of MoSi2:W:MoSi2, with their closest rows 4° apart and strains of up to 0.7%. In r²SCAN, PBEsol and LAK: a crystal has few channels. Other forms, in r²SCAN: 15.6 (0.04 J/m² higher).", "r²SCAN": 18.1, "PBEsol": 15.7, "LAK": 20.7}, {"member": "NiAl(110)", "note": "4:6:4 cells of NiAl:W:NiAl, with their closest rows 16° apart and strains of up to 2.9%.", "r²SCAN": 2.55, "PBEsol": 2.44, "LAK": 2.65}, {"member": "Rh(111)", "note": "6:5:6 cells of Rh:W:Rh, with their closest rows 19° apart and strains of up to 2.6%.", "r²SCAN": 2.07, "PBEsol": 1.95, "LAK": 2.23}, {"member": "RuAl(110)", "note": "2:4:2 cells of RuAl:W:RuAl, with their closest rows 0° apart and strains of up to 3.9%.", "r²SCAN": 6.19, "PBEsol": 5.57, "LAK": 7.18}, {"member": "Si-terminated CoSi2(111)", "note": "8:15:8 cells of CoSi2:W:CoSi2, with their closest rows 5° apart and strains of up to 3.4%. Other forms, in r²SCAN: 3.6 (0.01 J/m² higher).", "r²SCAN": 3.26, "PBEsol": 3.07, "LAK": 3.41}]}, {"quantity": "the work of adhesion (the least, where several interfaces were parted), in J/m²", "methods_and_checks": ["Plane-wave DFT, at 0 K, with the other methods as single points. Works of adhesion missed our lab check, on 12 similar pairs, nearly all with Cu. Clean cells at 0 K differed from the measurements, most of which were made hot, by 99% of their size on average (10 too high)."], "members": [{"member": "Cu(111)", "note": "9:7:9 cells of Cu:W:Cu, with their closest rows 7° apart and strains of up to 1.7%.", "r²SCAN": 3.83, "PBEsol": 4.04, "RPBE": 3.09}, {"member": "Al-terminated CuAl2(110)", "note": "4:11:4 cells of CuAl2:W:CuAl2, with their closest rows 14° apart and strains of up to 3.0%. The given form has 12 atoms added to each lead's perfect face. That takes diffusion, so a real interface needn't reach it. ", "r²SCAN": 3.98, "PBEsol": 4.04, "RPBE": 3.33}, {"member": "Al3Sc(111)", "note": "3:12:3 cells of Al3Sc:W:Al3Sc, with their closest rows 0° apart and strains of up to 2.6%.", "r²SCAN": 4.03, "PBEsol": 4.13, "RPBE": 3.44}, {"member": "C54 TiSi2(001)", "note": "4:11:4 cells of TiSi2:W:TiSi2, with their closest rows 13° apart and strains of up to 2.2%.", "r²SCAN": 4.29, "PBEsol": 4.46, "RPBE": 3.7}, {"member": "Co(0001)"}, {"member": "Ir(111)", "note": "15:14:15 cells of Ir:W:Ir, with their closest rows 11° apart and strains of up to 1.8%.", "r²SCAN": 5.5, "PBEsol": 5.69, "RPBE": 4.71}, {"member": "Mo(110)", "note": "4:4:4 cells of Mo:W:Mo, with their closest rows 0° apart and strains of up to 0.4%.", "r²SCAN": 6.55, "PBEsol": 6.7, "RPBE": 5.73}, {"member": "MoSi2(110)", "note": "4:10:4 cells of MoSi2:W:MoSi2, with their closest rows 4° apart and strains of up to 0.7%.", "r²SCAN": 4.5, "PBEsol": 4.77, "RPBE": 3.94}, {"member": "NiAl(110)", "note": "4:6:4 cells of NiAl:W:NiAl, with their closest rows 16° apart and strains of up to 2.9%.", "r²SCAN": 4.06, "PBEsol": 4.2, "RPBE": 3.45}, {"member": "Rh(111)", "note": "6:5:6 cells of Rh:W:Rh, with their closest rows 19° apart and strains of up to 2.6%.", "r²SCAN": 5.28, "PBEsol": 5.5, "RPBE": 4.5}, {"member": "RuAl(110)", "note": "2:4:2 cells of RuAl:W:RuAl, with their closest rows 0° apart and strains of up to 3.9%.", "r²SCAN": 5.8, "PBEsol": 5.94, "RPBE": 4.99}, {"member": "Si-terminated CoSi2(111)", "note": "8:15:8 cells of CoSi2:W:CoSi2, with their closest rows 5° apart and strains of up to 3.4%.", "r²SCAN": 3.66, "PBEsol": 3.88, "RPBE": 3.09}]}]}